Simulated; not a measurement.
{"formula": "NaMnF3", "space_group": "Pnma", "property": "infrared spectrum", "method": {"name": "r²SCAN+U (U = 1.7 eV on Mn), from the harmonic vibrations at Γ and the Born charges, with those charges from Berry phases, and with the electronic permittivity in HSE06", "program": "dft", "known_error": "In our tests of r²SCAN on 200 measured infrared and Raman lines of 41 crystals, half of the frequencies were within 1.6% and nine in ten within 7%, soft ones worst, but no intensity was compared with a measurement; none of those tests was on a magnet."}, "notes": ["In our tests HSE06's electronic permittivity was 5% below the measured one in MnO, and 7 to 25% below PBEsol+U's in four oxides.", "By symmetry, the optical modes are 7Ag + 5B1g + 7B2g + 5B3g, seen in Raman spectra alone; 9B1u + 7B2u + 9B3u, seen in infrared spectra alone; and 8Au, seen in neither.", "Only a few kinds of bond are examined in naming a mode's motion, so it may also stretch others.", "The lines are at their harmonic, transverse frequencies. Stability away from Γ wasn't calculated. Intensities are areas, averaged over directions and for a mole of the formula as it's written. A relative one has the largest as 100, and is null where symmetry forbids the line. Brackets give the direction of the field that is absorbed. Only the main shares of the kinetic energy are given.", "The remaining notes are on the crystal's structure and ground state.", "In our tests on five chlorides and bromides, the gap in r²SCAN with a U was up to 1.5 eV too narrow. We have tested no fluoride, whose gap may be several eV too narrow.", "r²SCAN+U can choose the wrong magnetic order, or give one to a crystal that really has none."], "caution": "Some of these results are doubtful; see the notes after them.", "values": {"infrared_active_lines": 25, "strongest_line_cm-1": 384, "its_intensity_km_per_mol": 174, "total_intensity_km_per_mol": 1069, "highest_polar_longitudinal_frequency_cm-1": 501, "lines": [{"frequency_cm-1": 16, "symmetry": "B2u (∥ b)", "relative_intensity": 33, "raman_active": false, "kinetic_energy": "F 68%, Na 19%"}, {"frequency_cm-1": 59, "symmetry": "Au", "relative_intensity": null, "raman_active": false, "kinetic_energy": "F 67%, Mn 23%"}, {"frequency_cm-1": 90, "symmetry": "B1g", "relative_intensity": null, "raman_active": true, "kinetic_energy": "F 92%"}, {"frequency_cm-1": 90, "symmetry": "Ag", "relative_intensity": null, "raman_active": true, "kinetic_energy": "F 85%, Na 15%"}, {"frequency_cm-1": 92, "symmetry": "B3g", "relative_intensity": null, "raman_active": true, "kinetic_energy": "F 58%, Na 42%"}, {"frequency_cm-1": 96, "symmetry": "B3u (∥ a)", "relative_intensity": 12, "raman_active": false, "kinetic_energy": "F 46%, Na 32%, Mn 22%"}, {"frequency_cm-1": 113, "symmetry": "Au", "relative_intensity": null, "raman_active": false, "kinetic_energy": "Mn 72%, F 28%"}, {"frequency_cm-1": 118, "symmetry": "B2u (∥ b)", "relative_intensity": 11, "raman_active": false, "kinetic_energy": "Mn 63%, Na 20%, F 18%"}, {"frequency_cm-1": 119, "symmetry": "B1u (∥ c)", "relative_intensity": 8, "raman_active": false, "kinetic_energy": "Na 41%, F 37%, Mn 22%"}, {"frequency_cm-1": 126, "symmetry": "Au", "relative_intensity": null, "raman_active": false, "kinetic_energy": "F 53%, Mn 42%"}, {"frequency_cm-1": 132, "symmetry": "B1u (∥ c)", "relative_intensity": 23, "raman_active": false, "kinetic_energy": "F 70%, Na 20%"}, {"frequency_cm-1": 138, "symmetry": "B2g", "relative_intensity": null, "raman_active": true, "kinetic_energy": "Na 53%, F 47%"}, {"frequency_cm-1": 139, "symmetry": "Au", "relative_intensity": null, "raman_active": false, "kinetic_energy": "Na 78%, Mn 17%"}, {"frequency_cm-1": 140, "symmetry": "Ag", "relative_intensity": null, "raman_active": true, "kinetic_energy": "Na 59%, F 41%"}, {"frequency_cm-1": 152, "symmetry": "B3u (∥ a)", "relative_intensity": 2, "raman_active": false, "kinetic_energy": "F 60%, Mn 24%, Na 17%"}, {"frequency_cm-1": 155, "symmetry": "B3u (∥ a)", "relative_intensity": 7, "raman_active": false, "kinetic_energy": "F 62%, Mn 31%"}, {"frequency_cm-1": 158, "symmetry": "B1g", "relative_intensity": null, "raman_active": true, "kinetic_energy": "F 50%, Na 50%"}, {"frequency_cm-1": 159, "symmetry": "B2g", "relative_intensity": null, "raman_active": true, "kinetic_energy": "F 70%, Na 30%"}, {"frequency_cm-1": 180, "symmetry": "B2u (∥ b)", "relative_intensity": 22, "raman_active": false, "kinetic_energy": "Mn 60%, F 31%"}, {"frequency_cm-1": 186, "symmetry": "B1u (∥ c)", "relative_intensity": 4, "raman_active": false, "kinetic_energy": "Mn 40%, F 31%, Na 29%"}, {"frequency_cm-1": 187, "symmetry": "Ag", "relative_intensity": null, "raman_active": true, "kinetic_energy": "F 81%, Na 19%"}, {"frequency_cm-1": 191, "symmetry": "B3u (∥ a)", "relative_intensity": 0, "raman_active": false, "kinetic_energy": "Na 48%, Mn 27%, F 25%"}, {"frequency_cm-1": 199, "symmetry": "B3g", "relative_intensity": null, "raman_active": true, "kinetic_energy": "Na 57%, F 43%"}, {"frequency_cm-1": 201, "symmetry": "B1u (∥ c)", "relative_intensity": 12, "raman_active": false, "kinetic_energy": "Mn 45%, F 42%"}, {"frequency_cm-1": 202, "symmetry": "Au", "relative_intensity": null, "raman_active": false, "kinetic_energy": "F 49%, Mn 49%"}, {"frequency_cm-1": 204, "symmetry": "B2g", "relative_intensity": null, "raman_active": true, "kinetic_energy": "Na 53%, F 47%"}, {"frequency_cm-1": 214, "symmetry": "B2u (∥ b)", "relative_intensity": 20, "raman_active": false, "kinetic_energy": "F 40%, Na 35%, Mn 24%"}, {"frequency_cm-1": 215, "symmetry": "Ag", "relative_intensity": null, "raman_active": true, "kinetic_energy": "Na 83%, F 17%"}, {"frequency_cm-1": 225, "symmetry": "B2g", "relative_intensity": null, "raman_active": true, "kinetic_energy": "F 53%, Na 47%"}, {"frequency_cm-1": 227, "symmetry": "B1g", "relative_intensity": null, "raman_active": true, "kinetic_energy": "F 66%, Na 34%"}, {"frequency_cm-1": 233, "symmetry": "B1u (∥ c)", "relative_intensity": 0, "raman_active": false, "kinetic_energy": "Na 38%, Mn 31%, F 31%"}, {"frequency_cm-1": 235, "symmetry": "B3u (∥ a)", "relative_intensity": 79, "raman_active": false, "kinetic_energy": "F 57%, Mn 23%, Na 20%"}, {"frequency_cm-1": 248, "symmetry": "B3u (∥ a)", "relative_intensity": 1, "raman_active": false, "kinetic_energy": "Na 45%, F 44%"}, {"frequency_cm-1": 260, "symmetry": "B3g", "relative_intensity": null, "raman_active": true, "kinetic_energy": "F 100%"}, {"frequency_cm-1": 260, "symmetry": "Ag", "relative_intensity": null, "raman_active": true, "kinetic_energy": "F 80%, Na 20%"}, {"frequency_cm-1": 267, "symmetry": "B1u (∥ c)", "relative_intensity": 9, "raman_active": false, "kinetic_energy": "F 86%"}, {"frequency_cm-1": 267, "symmetry": "Ag", "relative_intensity": null, "raman_active": true, "kinetic_energy": "F 97%"}, {"frequency_cm-1": 275, "symmetry": "B2g", "relative_intensity": null, "raman_active": true, "kinetic_energy": "F 91%"}, {"frequency_cm-1": 278, "symmetry": "Au", "relative_intensity": null, "raman_active": false, "kinetic_energy": "Mn 63%, F 32%", "motion": "stretches Mn–F"}, {"frequency_cm-1": 278, "symmetry": "B2u (∥ b)", "relative_intensity": 42, "raman_active": false, "kinetic_energy": "Mn 68%, F 32%", "motion": "stretches Mn–F"}, {"frequency_cm-1": 279, "symmetry": "B1u (∥ c)", "relative_intensity": 74, "raman_active": false, "kinetic_energy": "F 56%, Mn 24%, Na 21%"}, {"frequency_cm-1": 288, "symmetry": "B3g", "relative_intensity": null, "raman_active": true, "kinetic_energy": "F 100%", "motion": "stretches Mn–F"}, {"frequency_cm-1": 291, "symmetry": "B2g", "relative_intensity": null, "raman_active": true, "kinetic_energy": "F 92%"}, {"frequency_cm-1": 299, "symmetry": "B1g", "relative_intensity": null, "raman_active": true, "kinetic_energy": "F 100%", "motion": "stretches Mn–F"}, {"frequency_cm-1": 307, "symmetry": "Ag", "relative_intensity": null, "raman_active": true, "kinetic_energy": "F 99%", "motion": "stretches Mn–F"}, {"frequency_cm-1": 309, "symmetry": "B3u (∥ a)", "relative_intensity": 0, "raman_active": false, "kinetic_energy": "Mn 59%, F 28%", "motion": "stretches Mn–F"}, {"frequency_cm-1": 315, "symmetry": "B1u (∥ c)", "relative_intensity": 0, "raman_active": false, "kinetic_energy": "Mn 67%, F 20%", "motion": "stretches Mn–F"}, {"frequency_cm-1": 353, "symmetry": "B3u (∥ a)", "relative_intensity": 7, "raman_active": false, "kinetic_energy": "F 52%, Mn 46%", "motion": "stretches Mn–F"}, {"frequency_cm-1": 354, "symmetry": "Au", "relative_intensity": null, "raman_active": false, "kinetic_energy": "F 82%, Mn 18%", "motion": "stretches Mn–F"}, {"frequency_cm-1": 358, "symmetry": "B2u (∥ b)", "relative_intensity": 65, "raman_active": false, "kinetic_energy": "F 87%", "motion": "stretches Mn–F"}, {"frequency_cm-1": 382, "symmetry": "B2u (∥ b)", "relative_intensity": 10, "raman_active": false, "kinetic_energy": "F 81%, Mn 19%", "motion": "stretches Mn–F"}, {"frequency_cm-1": 384, "symmetry": "B3u (∥ a)", "relative_intensity": 100, "raman_active": false, "kinetic_energy": "F 83%, Mn 17%", "motion": "stretches Mn–F"}, {"frequency_cm-1": 391, "symmetry": "Au", "relative_intensity": null, "raman_active": false, "kinetic_energy": "F 84%, Mn 16%", "motion": "stretches Mn–F"}, {"frequency_cm-1": 397, "symmetry": "B1u (∥ c)", "relative_intensity": 72, "raman_active": false, "kinetic_energy": "F 85%", "motion": "stretches Mn–F"}, {"frequency_cm-1": 417, "symmetry": "B1g", "relative_intensity": null, "raman_active": true, "kinetic_energy": "F 93%", "motion": "stretches Mn–F"}, {"frequency_cm-1": 455, "symmetry": "B2g", "relative_intensity": null, "raman_active": true, "kinetic_energy": "F 100%", "motion": "stretches Mn–F"}, {"frequency_cm-1": 468, "symmetry": "B3g", "relative_intensity": null, "raman_active": true, "kinetic_energy": "F 100%", "motion": "stretches Mn–F"}]}, "structure": {"cell": {"a": 5.756, "b": 7.968, "c": 5.506}, "sites": [["Na", "4c", 0.0616, 0.25, 0.5182], ["Mn", "4a", 0, 0, 0], ["F", "4c", 0.4428, 0.25, 0.3757], ["F", "8d", 0.1951, 0.5656, 0.3098]], "relaxed_in": "r²SCAN+U (U = 1.7 eV on Mn)", "starting_structure": "a measured one from the Crystallography Open Database"}, "ground_state": {"method": "r²SCAN+U", "program": "dft", "energy_above_hull_meV_per_atom": 0, "magnetic_order": "antiferromagnetic"}, "notes_on_the_results": {"notes": ["The Born charges, as means over directions and each element's atoms, are 1.08 for Na, 2.29 for Mn and −1.12 for F. A line's dipole needn't follow from the mean Born charges, since their principal values run from −1.64 to −0.83 for F.", "The polar mode at 16 cm⁻¹ is so soft that a small error in the forces would move it far.", "The lowest vibration at Γ, at 16 cm⁻¹, is too near zero to tell whether the crystal would distort."]}, "run_times": {"this_property": ["r²SCAN+U finite-difference Γ-point phonons with their ground state (20 atoms, 36 k-points, spin-polarised): 1.8 min on 16 vCPUs (AMD EPYC).", "r²SCAN+U single point with Berry-phase polarisation (20 atoms, 48 k-points, spin-polarised): 18 s on 4 vCPUs (AMD EPYC).", "r²SCAN+U single point with Berry-phase polarisation, 17 runs (20 atoms, 48 k-points, spin-polarised): 11 to 19 s each on 16 vCPUs, summing to 4.2 min.", "HSE06 single point (20 atoms, 12 k-points, spin-polarised): 21 s on 16 vCPUs (AMD EPYC).", "HSE06 DFPT permittivity and Born charges with their ground state (20 atoms, 12 k-points, further k-points of its own for the field's response, spin-polarised): 5.4 min on 16 vCPUs (AMD EPYC).", "Together these used 3.1 vCPU-hours."]}}